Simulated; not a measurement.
{"formula": "ZrNiIrAl", "space_group": "F-43m", "property": "refractive index and optical absorption", "method": {"name": "r²SCAN by independent particles, moved to HSE06's gap, without excitons, local fields, phonons or spin–orbit coupling", "program": "dft", "known_error": "We have no test on magnets, and in our tests on 54 other crystals with direct gaps over 1.2 eV, it missed the refractive index measured below the gap by 3% on average."}, "notes": ["Spin–orbit coupling, which is left out, may change the gap and this spectrum.", "HSE06 can open a false gap in a magnetic chalcogenide, pnictide or intermetallic compound of V, Cr, Fe, Co or Ni that is really a metal, or make a real gap far too wide: in one of our tests three times the measured one.", "The onsets share the error of HSE06's gap. In our tests on 44 magnetic insulators of 3d metals, HSE06 missed the measured gap, mostly an edge of absorption, by 0.7 eV on average, and was usually too wide.", "The remaining notes are on the crystal's structure and ground state.", "The ground state's two gaps alone don't show whether spin–orbit coupling has inverted the bands.", "r²SCAN can choose the wrong magnetic order, or give one to a crystal that really has none."], "caution": "Some of these results are doubtful; see the notes after them.", "structure": {"cell": {"a": 6.232}, "sites": [["Zr", "4a", 0, 0, 0], ["Ni", "4c", 0.25, 0.25, 0.25], ["Ir", "4d", 0.75, 0.75, 0.75], ["Al", "4b", 0.5, 0.5, 0.5]], "relaxed_in": "r²SCAN", "starting_structure": "a calculated one from the Alexandria database"}, "values": {"refractive_index_at_long_wavelengths": 5.7, "electronic_permittivity": 32.5, "refractive_index_at_589_nm": 2.27, "abbe_number": null, "onset_of_direct_absorption_at_1_per_μm_eV": 1.3, "onset_above_band_gap_eV": 0.2, "onset_of_direct_absorption_at_10_per_μm_eV": 1.42, "direct_absorption_at_589_nm_per_μm": 100, "efficiency_of_an_ideal_solar_cell_0.5_μm_thick_by_direct_absorption_percent": 26.3}, "ground_state": {"method": "r²SCAN", "program": "dft", "energy_above_hull_meV_per_atom": 21, "magnetic_order": "antiferromagnetic"}, "notes_on_the_results": {"notes": ["Every transition is moved up by 0.89 eV, which makes the least direct gap 1.28 eV, as in HSE06. The band gap in HSE06 is 1.10 eV, and without phonons nothing is absorbed between the two.", "The transition across r²SCAN's least direct gap is weak: its Kane energy 2|p|²/m is 0.25 eV, as a mean over polarisations. The first transition at that point whose mean Kane energy is 1 eV or more lies 2.04 eV higher.", "Some polarisation reaches 1 per μm at 1.29 eV, and at 1.37 eV all of them do, a spread of 0.08 eV.", "Up to 8 eV, the mean ε₂, smoothed by 0.1 eV, has peaks of 87 at 1.6 eV, 17 at 2.8 eV and 18 at 5.0 eV.", "Light of 589 nm lies above the direct gap, so the index there is the real part of a complex one, which we haven't tested and which can change fast with the wavelength. The mean index doesn't rise from 656 nm to 486, where it is 4.86 and 2.94, so it has no Abbe number.", "Sunlight (AM1.5G) offers 44.3 mA/cm² above the band gap of 1.10 eV, of which a film 500 nm thick on a mirror, with no reflection at its front, absorbs 35.8 by direct transitions. With only the radiative loss of a perfect absorber with that gap, a film's efficiency would be 26.3%. That is as uncertain as the absorption near the edge.", "The shift exceeds the gap that it corrects, so the strength of the absorption near the edge is uncertain. Where that absorption is strong, the index is uncertain too, even at long wavelengths. In a magnet one shift for all transitions is crude, and those within an ion's own shell, which colour many such crystals, are missing. Its magnetic order, with its orbitals, has less symmetry than the given structure, and so adds to any difference between polarisations. Domains, or warmth, would average that part out. If p, d or f levels of Ir form a band edge, spin–orbit coupling mixes them, which can brighten a weak or forbidden transition, though not one that parity forbids, and can shrink the spread between polarisations.", "The order of its spins splits polarisations that the given structure makes alike, so the spread of the onsets is unsure, and the birefringence may owe something to that order.", "The remaining notes are on the crystal's structure and ground state.", "Calculated moments can open a gap as narrow as this crystal's in one that is really a metal, as r²SCAN's do in TaSe₂, though a real gap may also be wider."]}, "run_times": {"this_property": ["HSE06 single point with band energies (8 atoms, 64 k-points, bands at 8 k-points, spin-polarised): 25 s on 16 vCPUs (AMD EPYC).", "r²SCAN single point with independent-particle optics (8 atoms, 338 k-points, 169-point k-mesh for the optics, 106 bands, k·p interpolation between the k-points, spin-polarised): 88 s on 4 vCPUs (AMD EPYC).", "r²SCAN single point with independent-particle optics (8 atoms, 338 k-points, 1 k-point for the optics, 41 empty bands, spin-polarised): 45 s on 4 vCPUs (AMD EPYC).", "Together these used 16 vCPU-minutes."]}}